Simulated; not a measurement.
{"series": "C2H2* → 2 CH* on Ru(0001)", "what_changes": "the layer that covers the face", "about": "These values are gathered from the members' own records, and the series may have further members that aren't given here. A pair of members is compared in the methods that have both. The methods disagree on it if two put it in opposite orders, each by more than any stated margin, and it's otherwise too close to tell if one is within that margin. Signs are counted likewise. A percentage is null where the mean size is within the margin. Agreement between methods doesn't show that they're right.", "quantities": [{"quantity": "the top above the free molecule, in eV", "methods_and_checks": ["Plane-wave PAW DFT. rev-vdW-DF2 made the structures and vibrations, from starts that learned potentials proposed, and r²SCAN+rVV10, optB88-vdW and RPBE are single points on those structures. optB88-vdW is close kin to rev-vdW-DF2, so their agreement shows little. RPBE has no dispersion, so it binds large fragments too weakly, to the slab and to each other. A star marks what is adsorbed. Energies are electronic, with no zero-point energy unless they say so. PET-MAD ran with D3 dispersion. A covered cell keeps its whole layer, and no barrier to getting through that is counted. Against 15 barriers of small molecules on Ru, Rh, Ir and NiAl, derived from measurements (three are those of functionals that match molecular beams, one of them RPBE), the mean absolute error was 0.41 eV (46% of the mean size) in rev-vdW-DF2, 0.50 (55%) in r²SCAN+rVV10, 0.35 (39%) in optB88-vdW and 0.16 (18%) in RPBE. On average rev-vdW-DF2 put the 7 from the gas 0.56 eV (77%) too low, the 5 splittings on the surface 0.29 eV (31%) too low and the 3 recombinations 0.28 eV (22%) too high. In rev-vdW-DF2, 29 differences between them of over 0.2 eV (0.87 on average) were 58% off, and 86% had the right sign. So rev-vdW-DF2 missed our pass mark (0.2 eV and 25%, with differences under 50% off and 85% right in sign). RPBE met it. Trends between faces are barely tested. No measured case had a halogen, a precursor or a large ligand, or was on Mo or a silicide. That check is of clean faces. Among spectators only two values were checked, water's binding among O on Ru and CO's barrier to burning among O on Rh (with 0.44 of a layer, against the measured 0.5), and the mean absolute error was 0.18 eV (20% of the mean size) in rev-vdW-DF2, 0.33 (37%) in r²SCAN+rVV10, 0.18 (21%) in optB88-vdW and 0.27 (30%) in RPBE. These are too few for a pass."], "members": [{"member": "none", "rev-vdW-DF2": -2.42, "r²SCAN+rVV10": -2.68, "optB88-vdW": -2.23, "RPBE": -1.64}, {"member": "O*, 4 in the cell, or 3.9 a nm²", "note": "Its own record lists doubts.", "rev-vdW-DF2": -1.81, "r²SCAN+rVV10": -1.94, "optB88-vdW": -1.6, "RPBE": -0.98}], "agreement": {"margin": 0.05, "all methods but RPBE": {"on_each_member's_sign": {"agree": 2, "disagree": 0}, "on_each_pair's_order": {"agree": 1, "disagree": 0}}, "all methods": {"on_each_member's_sign": {"agree": 2, "disagree": 0}, "on_each_pair's_order": {"agree": 1, "disagree": 0}}, "r²SCAN+rVV10 against rev-vdW-DF2": {"on_each_member's_sign": {"agree": 2, "disagree": 0}, "on_each_pair's_order": {"agree": 1, "disagree": 0}, "mean_difference": -0.195, "mean_absolute_difference_as_percent_of_the_mean_size": 9.2, "mean_absolute_difference_in_changes_between_members_as_percent_of_their_mean_size": 21.3}, "optB88-vdW against rev-vdW-DF2": {"on_each_member's_sign": {"agree": 2, "disagree": 0}, "on_each_pair's_order": {"agree": 1, "disagree": 0}, "mean_difference": 0.2, "mean_absolute_difference_as_percent_of_the_mean_size": 9.5, "mean_absolute_difference_in_changes_between_members_as_percent_of_their_mean_size": 3.3}, "RPBE against rev-vdW-DF2": {"on_each_member's_sign": {"agree": 2, "disagree": 0}, "on_each_pair's_order": {"agree": 1, "disagree": 0}, "mean_difference": 0.805, "mean_absolute_difference_as_percent_of_the_mean_size": 38.1, "mean_absolute_difference_in_changes_between_members_as_percent_of_their_mean_size": 8.2}}}]}